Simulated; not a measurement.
{"formula": "Zr5CuZn4", "space_group": "P4/mmm", "property": "electric field gradients and quadrupole couplings", "method": {"name": "r²SCAN", "program": "dft", "known_error": "In our tests on 74 crystals, 83 quadrupole couplings of various elements lay typically 10% from the measured ones, and within 25% four times in five, though small ones can be far off."}, "notes": ["The gradients are for atoms at rest. Vzz is the tensor's principal value of largest size. A coupling is the size of eQVzz/h, for the isotope's tabulated quadrupole moment Q (Stone, IAEA, INDC(NDS)-0833, 2021). A site's number counts its element's sites in the structure's order."], "caution": "Some of these results are doubtful; see the notes after them.", "values": {"sites": {"Zr1": {"Vzz_1e21_V_per_m2": -0.55, "asymmetry": 0.0, "isotope": "91Zr", "quadrupole_coupling_size_MHz": 2.33, "highest_NQR_line_MHz": 0.698}, "Zr2": {"Vzz_1e21_V_per_m2": -0.64, "asymmetry": 0.0, "isotope": "91Zr", "quadrupole_coupling_size_MHz": 2.71, "highest_NQR_line_MHz": 0.814}, "Zr3": {"Vzz_1e21_V_per_m2": 0.53, "asymmetry": 0.0, "isotope": "91Zr", "quadrupole_coupling_size_MHz": 2.26, "highest_NQR_line_MHz": 0.678}, "Cu": {"Vzz_1e21_V_per_m2": -2.08, "asymmetry": 0.0, "Vzz_axis": "along c", "isotope": "63Cu", "quadrupole_coupling_size_MHz": 11.1, "highest_NQR_line_MHz": 5.53}, "Zn1": {"Vzz_1e21_V_per_m2": 0.03}, "Zn2": {"Vzz_1e21_V_per_m2": -0.29, "asymmetry": 0.0, "isotope": "67Zn", "quadrupole_coupling_size_MHz": 0.849, "highest_NQR_line_MHz": 0.255}}}, "structure": {"cell": {"a": 3.3, "c": 16.646}, "sites": [["Zr", "1a", 0, 0, 0], ["Zr", "2g", 0, 0, 0.2015], ["Zr", "2g", 0, 0, 0.403], ["Cu", "1d", 0.5, 0.5, 0.5], ["Zn", "2h", 0.5, 0.5, 0.1007], ["Zn", "2h", 0.5, 0.5, 0.3028]], "relaxed_in": "r²SCAN", "starting_structure": "a calculated one from the Alexandria database"}, "ground_state": {"method": "r²SCAN", "program": "dft", "energy_above_hull_meV_per_atom": 21, "magnetic_order": "none"}, "notes_on_the_results": {"notes": ["By Löwdin's projections, Cu's d orbitals hold 9.66 electrons, and dxy + dx²−y² − (dxz + dyz)/2 − dz² is −0.03, with z along the axis of Vzz. These counts move charge from anions to cations, so they compare only between sites with like neighbours, and to about 0.03 electron. A positive imbalance makes Vzz more positive, but uneven p orbitals, which aren't counted, often outweigh it.", "At Zr1, Zr2, Zr3, Zn1 and Zn2, a coarser mesh of k-points may change the gradient by up to a quarter, or by 0.04 × 10²¹ V/m² where it is small.", "At Zn1 the asymmetry comes out as 0.00, and 67Zn's coupling and highest NQR line as 0.097 and 0.029 MHz. Only Vzz is given as a value, and it shows only that the gradient is near zero, since in a metal so small a one may be mostly the k-mesh's noise."]}, "run_times": {"this_property": ["r²SCAN single point with electric field gradients (10 atoms, 2,166 k-points): 23 s on 16 vCPUs (AMD EPYC).", "r²SCAN single point with electric field gradients (10 atoms, 1,024 k-points): 37 s on 4 vCPUs (AMD EPYC).", "r²SCAN single point (10 atoms, 484 k-points): 25 s on 4 vCPUs (AMD EPYC).", "Together these used 10 vCPU-minutes."]}}